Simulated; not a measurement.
{"formula": "ScWMo2", "space_group": "Imm2", "property": "optical response and colour of a metal", "method": {"name": "r²SCAN", "program": "dft", "known_error": "In our tests on 21 metals, its reflectance near 633 nm missed the measured one by 4 percentage points in the median, but by 19 to 28 in copper, TiN and AuAl₂, and in an earlier test by 38 in VN."}, "notes": ["The spectrum is that of independent particles, without local fields or spin–orbit coupling. The free electrons' damping isn't calculated, but taken as 0.1 eV. The transitions between bands are smeared by 0.1 eV, and their lifetimes, which would smooth peaks and dips, are left out.", "A reflectance is a flat surface's at normal incidence, and the colour is that of its mirror reflection in daylight. They and ε are means over polarisations. The film is free-standing and has that mean ε, and the sunlight is AM1.5G. The sphere is far smaller than the wavelength, and a value for a range is a mean over photon energy. The dip is the lowest clear local minimum from 390 to 750 nm, and its place is only rough.", "The lowest plasmon is taken as the first energy at which ε₁ rises through zero with an ε₂ under 2, or under 5 if that zero is sharp. The strongest peak of energy loss can lie far higher. Over 8 eV ε₁ often grazes zero, so the plasmon can be many eV wide, and another zero could have counted. Its energy hasn't been tested against measurement."], "structure": {"cell": {"a": 3.166, "b": 4.586, "c": 9.179}, "sites": [["Sc", "2a", 0, 0, 0], ["W", "2b", 0, 0.5, 0.2335], ["Mo", "2a", 0, 0, 0.4965], ["Mo", "2b", 0, 0.5, 0.7616]], "relaxed_in": "r²SCAN", "starting_structure": "a calculated one from the Alexandria database"}, "values": {"unscreened_plasma_energy_of_free_electrons_eV": 5.24, "least_unscreened_plasma_energy_over_polarisations_eV": 4.43, "polarisation_of_plasmon_and_onset": "along a", "lowest_plasmon_eV": 10.49, "interband_onset_eV": null, "reflectance_percent": {"450 nm": 57, "550 nm": 60, "633 nm": 63, "650 nm": 63}, "permittivity_at_633_nm": {"ε1": -2.9, "ε2": 31}, "dip_in_reflectance": {"wavelength_nm": 400, "reflectance_percent": 53}, "interband_ε2": {"0.5 eV": 74, "0.75 eV": 50, "1 eV": 45, "1.25 eV": 38, "1.5 eV": 37, "2 eV": 30, "3 eV": 20, "5 eV": 14}, "plasmonic_quality_−ε1/ε2_at_633_nm": 0.09, "colour_CIELAB": {"L*": 82, "a*": 1, "b*": 3, "C*": 3}, "sunlight_absorbed_by_an_opaque_piece_percent": 36, "daylight_through_a_10_nm_film_percent": 15, "width_of_hyperbolic_range_eV": 0.0, "absorption_of_a_small_sphere_in_water_um2_per_um3": {"400 to 700 nm": 11, "700 to 1350 nm": 3.6}, "mean_interband_ε2_from_800_to_2500_nm": 46}, "ground_state": {"method": "r²SCAN", "program": "dft", "energy_above_hull_meV_per_atom": 122, "magnetic_order": "none"}, "notes_on_the_results": {"notes": ["The free electrons' plasma energy is 5.24 eV (6.0 along a, 5.2 along b and 4.4 along c). The plasmon is given for light polarised along a, where the crystal conducts best. That polarisation's ε₁ first rises through zero at 3.14 eV, but with an ε₂ of 18 that is too damped to count as a plasmon. The lowest zero that is sharp, or has little loss, is the plasmon at 10.49 eV.", "For light polarised along a, the ε₂ of the transitions between bands is already over 1 at 0.3 eV, the lowest energy that is looked at, so no onset is given. A clear window, in which it stays under 1 just above the plasmon, is looked for only where the plasmon lies under 5 eV.", "At 633 nm, by axis, ε is −5.0 + 32i along a, −5.4 + 26i along b and 1.7 + 36i along c.", "The absorption of a small sphere of it in water has no strong, clear peak between 0.5 and 5 eV, but rises to 36 μm² per μm³ by 5 eV. The sphere's plasmon needs ε₁ near −3.5 and a small ε₂.", "From 2.73 eV to 3.86 eV, ε₁ is negative for one polarisation and positive for another, and that is the widest of several such stretches. But to count as hyperbolic it has to be larger in size than ε₂ in both, and no such range is 0.05 eV wide. Within that stretch it comes nearest at 3.26 eV, where ε is −0.53 + 19i along a, 3.2 + 20i along b and −3.7 + 22i along c."]}, "run_times": {"this_property": ["r²SCAN single point with independent-particle optics (4 atoms, 960 k-points, 480-point k-mesh for the optics, 69 bands, k·p interpolation between the k-points): 87 s on 4 vCPUs (Intel Xeon)."]}}